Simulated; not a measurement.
{"formula": "BeGeN2", "space_group": "I-42d", "property": "orbital make-up of the electronic states", "method": {"name": "r²SCAN, with Löwdin's projections of the states", "program": "our DFT code", "known_error": "In our tests on 61 crystals, our DFT code and VASP agreed within 0.05 eV on a centre and 1 point on a share nine times in ten, but another choice of orbitals often changes a share by 10 to 60% of itself, and typically moves a centre by 0.1 eV, or by 0.3 for an early metal's d and 0.7 for a metal's p."}, "notes": ["Our DFT code projects the states on free atoms' orbitals, made orthogonal by Löwdin's method, and our own script averages over energy, so counts and shares are approximate.", "A shell's centre is the mean energy of the middle 80% of its filled states, over all its element's atoms, and its marks are the means around their 10% and 90% points. Its count includes its share of the bonds, so a formally empty shell has one too.", "What a shell has below the lowest energy that is counted, as in the 2s bands of N, O and F, is left out, so its count can be short.", "Energies are from the valence-band top, and states are counted down to −12 eV, or −17 for Ge 4s. A shell may have gaps between its marks, so its centre is a mean and needn't be a level. Weight in a distant band can pull a mark far out, and the centre too.", "The shares of the highest filled and the lowest empty state are means over any states that are degenerate with them. Those within 0.3 eV can differ, since a flatter band nearby can outweigh that state.", "The remaining notes are on the crystal's structure and ground state.", "The gap in r²SCAN is typically 20 to 30% too narrow, by our tests."], "caution": "Some of these results are doubtful; see the notes after them.", "values": {"filled_shells": {"Ge 4s": {"electrons_per_atom": 0.9, "centre_eV": -9.13, "lower_mark_eV": -16.3, "upper_mark_eV": -4.5}, "Ge 4p": {"electrons_per_atom": 1.2, "centre_eV": -4.0, "lower_mark_eV": -6.6, "upper_mark_eV": -1.7}, "N 2p": {"electrons_per_atom": 4.3, "centre_eV": -3.05, "lower_mark_eV": -6.6, "upper_mark_eV": -0.9}}, "shares_within_0.3_eV_of_the_valence_band_top_percent": {"N 2p": 93, "Ge 4p": 1, "the rest": 6}, "shares_within_0.3_eV_of_the_conduction_band_bottom_percent": {"Ge 4p": 40, "N 2p": 4, "the rest": 56}, "shares_of_the_highest_filled_state_percent": {"N 2p": 95, "Ge 4p": 1, "the rest": 5}, "shares_of_the_lowest_empty_state_percent": {"Ge 4p": 40, "N 2p": 2, "the rest": 57}}, "structure": {"cell": {"a": 4.177, "c": 8.429}, "sites": [["Be", "4a", 0, 0, 0], ["Ge", "4b", 0, 0, 0.5], ["N", "8d", 0.2321, 0.25, 0.125]], "relaxed_in": "r²SCAN", "starting_structure": "a calculated one from the Alexandria database"}, "ground_state": {"method": "r²SCAN", "program": "our DFT code", "energy_above_hull_meV_per_atom": 0, "magnetic_order": "none"}, "notes_on_the_results": {"notes": ["The rest of the states lies in shells that aren't named, such as most elements' outer s, or in no orbital, as between the atoms. At the conduction-band bottom it is so large that the named shells are a poor description."]}, "run_times": {"this_property": ["Our DFT code, r²SCAN single point with density of states (8 atoms, 7×7×7 k-mesh, 15×15×15 k-mesh for the density of states): 10 s on 16 vCPUs (Intel Xeon)."]}}